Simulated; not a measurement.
{"material": "amorphous SiO₂/largely crystalline HfO₂ with an oxide layer of 75% Ac and 25% Mg", "family": "dipole layers between amorphous silica and largely crystalline hafnia", "design": {"dopant": "Mg", "codopant": "Ac", "share": 75}, "added_cations_1e14_per_cm2": {"Ac": 5.44, "Mg": 1.81}, "method": "Learned potentials made this structure. NEP89 quenched the two films, and PET-MAD relaxed them, and then, with every mass set to 25 u, melted the middle of the stack at 5000 K, held it at 3200 K for 4.5 ps, cooled it to 1400 K in 9 ps and then to 100 K, and relaxed it. r²SCAN at 500 eV (PAW, Γ point, dipole correction) then relaxed it for up to 12 steps, towards 0.12 eV/Å. Atoms tagged 0 stayed where the potentials put them, and those tagged 2 moved as one body. The undoped stacks' and crystalline oxides' values were calculated beforehand in the DFT code, with the same PAW files. A threshold shift is the vacuum step of a blank, which is the same stack with a layer of HfO₂, less this stack's.", "check_against_measurements": "This method missed its check: for six elements, differences between mean shifts were 0.32 V off, where 0.25 was allowed and predicting no change gives 0.44. That supports a large change's direction, and not its size. The other quantities are unchecked. No measured shift was compared for Ac.", "limits": "There is no silicon channel, gate metal or fixed charge, and the layer was put at the interface by hand. The potentials have no explicit long-range electrostatics. PET-MAD's energies favour large dipoles more than r²SCAN's do, so it probably exaggerates differences between layers. The slab's free faces can set its gap. The melt's height is fixed by an assumed volume for each oxide, which the added thickness mostly repeats.", "note": "This is one small glass. Its step scatters from glass to glass by 0.6 to 1.2 V, depending on the layer, so only the mean of many is a prediction. A state's shares are as the DFT code divides it among the atoms, and another division would give other shares.", "zero_of_the_shifts": "The blank only adds HfO₂ to HfO₂, which should shift nothing, yet its vacuum step lies 0.26 ± 0.05 V from that of the stack with no layer, for an unknown cause. So the zero of these shifts is unsure by about that much, and those from the blank were mostly more negative than the measured ones.", "threshold_shift_of_all_cells_V": {"mean": -0.437, "standard_error": 0.076, "cells": 127, "mean_from_the_stack_with_no_layer": -0.168}, "r2SCAN": {"vacuum_step_hafnia_less_silica_eV": -1.272, "slab_gap_eV": 3.909, "highest_filled_state_shares": {"O": 0.94, "Si": 0.0, "Hf": 0.02, "Ac": 0.03, "Mg": 0.0}, "lowest_empty_state_shares": {"O": 0.39, "Si": 0.0, "Hf": 0.6, "Ac": 0.0, "Mg": 0.0}, "threshold_shift_V": -0.124, "largest_force_left_eV_per_angstrom": 0.093, "dopants": {"Ac": {"effective_coordination_number": 5.29, "oxygen_bond_angstrom": 2.515, "share_of_its_oxygens_on_Si": 0.46, "share_of_its_oxygens_on_Hf": 0.58}, "Mg": {"effective_coordination_number": 4.56, "oxygen_bond_angstrom": 2.046, "share_of_its_oxygens_on_Si": 0.1, "share_of_its_oxygens_on_Hf": 0.9}}, "Si_O_Si_bridges": 44, "oxygens_on_one_Si": 9, "O_O_bonds": 0}, "structure_from_the_learned_potentials": {"cell_angstrom": [10.5, 10.5, 30.0], "elements": "O O Si O Si O O O O O Si Si O O O O O O O Si O O Si O O O O O Si O O O O Si O Si O Si O O Si O O O Si O O O Si O Si Si Si Si Si O O O O O O O O O Si Si Si Si O Si O Si O O O Hf O O O O O O O Hf Hf O O O O O Hf Hf O O O O O O Hf Hf O O Hf O Hf O O Hf Hf O Hf Hf O O Hf O Hf O O Hf O O O O O O Hf O Hf O O Hf O O O Hf O Hf Hf O O Hf Hf O O Ac Ac O Ac Ac O Ac Ac O O Mg O O O O O Mg O", "tags": "1110110010000111110001001100101010111010100110110100000000110000011111112122121211122221112122111121111112211221122212222121222211221112112221121111111111111111111", "positions_angstrom": [[2.598, 3.369, 12.232], [10.332, 4.745, 9.89], [1.189, 0.702, 9.477], [2.556, 7.418, 8.965], [1.637, 2.024, 12.254], [5.628, 4.694, 14.999], [2.048, 0.667, 8.138], [3.734, 3.728, 6.204], [1.342, 9.654, 10.099], [0.396, 8.59, 7.92], [4.088, 7.032, 8.614], [5.14, 9.681, 7.085], [4.251, 5.845, 7.527], [2.112, 0.753, 13.102], [5.044, 7.918, 12.345], [8.381, 4.108, 12.565], [0.341, 7.32, 10.228], [0.985, 5.439, 12.006], [7.866, 5.01, 7.815], [4.957, 4.532, 6.889], [5.914, 10.472, 8.287], [10.253, 1.281, 9.038], [1.022, 4.642, 8.778], [4.654, 8.32, 7.825], [8.228, 10.454, 9.563], [6.39, 9.038, 10.522], [7.579, 8.41, 8.116], [7.849, 2.363, 8.555], [9.027, 2.571, 12.55], [9.134, 9.117, 6.043], [0.138, 2.54, 12.714], [1.551, 3.405, 7.866], [7.039, 4.15, 10.208], [1.189, 8.236, 9.268], [4.799, 8.955, 16.311], [10.243, 6.09, 11.104], [7.129, 8.749, 17.667], [7.139, 3.821, 8.635], [3.578, 5.777, 11.967], [9.204, 5.132, 5.672], [2.359, 4.791, 11.459], [6.347, 9.361, 6.01], [3.873, 10.435, 6.412], [2.348, 4.799, 9.821], [5.909, 9.7, 17.141], [7.524, 7.031, 5.929], [6.229, 5.663, 12.095], [1.683, 1.64, 10.664], [2.306, 0.413, 6.554], [8.671, 1.97, 11.09], [7.704, 5.474, 6.267], [7.001, 9.549, 9.11], [0.225, 5.644, 6.06], [2.143, 3.384, 6.324], [7.676, 8.526, 6.49], [5.615, 3.677, 8.105], [6.231, 4.824, 5.86], [2.024, 1.841, 5.821], [4.959, 6.682, 9.926], [8.245, 1.886, 13.768], [0.423, 7.21, 5.604], [0.58, 5.734, 7.654], [1.295, 9.807, 5.888], [1.266, 4.502, 5.495], [0.193, 8.676, 6.329], [4.953, 6.484, 11.518], [7.578, 4.998, 11.448], [8.744, 1.461, 9.564], [8.594, 6.141, 11.013], [6.266, 9.106, 12.142], [7.604, 8.483, 12.859], [9.017, 7.989, 13.542], [9.168, 6.903, 22.67], [0.218, 2.948, 20.257], [7.418, 9.656, 24.444], [5.671, 8.367, 24.064], [3.93, 10.425, 20.78], [2.173, 4.383, 22.48], [5.263, 7.806, 19.366], [3.922, 1.973, 24.503], [9.11, 7.732, 18.842], [7.172, 3.202, 16.536], [2.03, 5.12, 18.669], [9.175, 3.124, 24.068], [0.42, 0.539, 22.97], [5.676, 4.375, 22.483], [0.424, 1.973, 24.497], [0.966, 4.913, 15.946], [0.427, 0.26, 20.835], [3.935, 2.888, 20.788], [9.169, 8.368, 24.062], [9.13, 9.349, 20.348], [3.916, 9.657, 24.438], [7.42, 7.215, 24.491], [3.796, 5.459, 20.735], [0.283, 2.377, 17.249], [2.388, 7.727, 19.338], [9.489, 0.044, 18.632], [7.42, 5.784, 22.964], [5.423, 4.276, 16.922], [7.412, 0.291, 20.716], [7.476, 5.625, 20.705], [5.817, 9.527, 20.399], [0.462, 5.496, 20.817], [2.043, 9.425, 20.399], [3.917, 7.217, 24.49], [3.92, 4.412, 24.436], [2.192, 3.955, 20.436], [0.614, 1.373, 18.985], [0.416, 9.658, 24.435], [3.919, 5.786, 22.964], [7.162, 6.869, 18.97], [7.551, 3.101, 20.241], [7.424, 1.971, 24.505], [3.921, 0.539, 22.976], [0.422, 4.414, 24.431], [3.834, 6.452, 18.91], [5.674, 9.626, 22.485], [2.171, 6.906, 22.666], [5.675, 3.121, 24.07], [2.173, 1.653, 22.682], [5.397, 2.773, 18.64], [5.67, 6.9, 22.674], [7.416, 8.287, 20.573], [2.168, 9.629, 22.48], [9.172, 4.378, 22.481], [2.173, 3.125, 24.066], [5.673, 1.65, 22.689], [1.913, 3.639, 17.105], [5.588, 5.274, 18.862], [9.171, 1.654, 22.684], [7.422, 0.536, 22.977], [9.452, 5.156, 18.574], [2.34, 2.574, 18.885], [3.73, 3.204, 16.455], [2.169, 8.369, 24.059], [2.085, 0.046, 18.774], [5.628, 3.924, 20.38], [0.419, 5.788, 22.958], [7.425, 4.412, 24.439], [9.164, 9.629, 22.484], [9.162, 4.314, 20.384], [0.423, 6.755, 19.076], [0.421, 7.218, 24.486], [6.676, 0.362, 16.251], [6.06, 1.801, 14.415], [9.392, 8.946, 16.596], [10.077, 7.266, 12.564], [1.669, 8.879, 13.029], [5.187, 7.056, 14.946], [0.627, 7.43, 17.144], [7.501, 1.66, 18.33], [8.92, 4.909, 16.013], [5.787, 10.415, 12.897], [9.965, 9.204, 14.145], [3.94, 1.422, 19.236], [2.772, 7.577, 14.539], [8.582, 7.139, 14.874], [0.324, 8.24, 20.544], [3.886, 6.04, 16.91], [5.441, 0.011, 18.542], [1.998, 6.591, 16.008], [7.087, 6.052, 17.068]]}, "structure_after_r2SCAN": {"cell_angstrom": [10.5, 10.5, 30.0], "elements": "O O Si O Si O O O O O Si Si O O O O O O O Si O O Si O O O O O Si O O O O Si O Si O Si O O Si O O O Si O O O Si O Si Si Si Si Si O O O O O O O O O Si Si Si Si O Si O Si O O O Hf O O O O O O O Hf Hf O O O O O Hf Hf O O O O O O Hf Hf O O Hf O Hf O O Hf Hf O Hf Hf O O Hf O Hf O O Hf O O O O O O Hf O Hf O O Hf O O O Hf O Hf Hf O O Hf Hf O O Ac Ac O Ac Ac O Ac Ac O O Mg O O O O O Mg O", "tags": "1110110010000111110001001100101010111010100110110100000000110000011111112122121211122221112122111121111112211221122212222121222211221112112221121111111111111111111", "positions_angstrom": [[2.545, 3.347, 12.246], [10.316, 4.723, 9.862], [1.177, 0.709, 9.476], [2.556, 7.418, 8.965], [1.575, 2.009, 12.249], [5.218, 4.274, 14.814], [2.048, 0.667, 8.138], [3.734, 3.728, 6.204], [1.331, 9.661, 10.084], [0.396, 8.59, 7.92], [4.088, 7.032, 8.614], [5.14, 9.681, 7.085], [4.251, 5.845, 7.527], [1.998, 0.722, 13.082], [4.939, 7.888, 12.283], [8.482, 4.252, 12.438], [0.373, 7.338, 10.271], [0.96, 5.434, 11.964], [7.866, 5.01, 7.815], [4.957, 4.532, 6.889], [5.914, 10.472, 8.287], [10.224, 1.261, 9.051], [1.022, 4.642, 8.778], [4.654, 8.32, 7.825], [8.197, 10.454, 9.626], [6.296, 8.954, 10.424], [7.579, 8.41, 8.116], [7.849, 2.363, 8.555], [8.973, 2.662, 12.54], [9.134, 9.117, 6.043], [0.076, 2.529, 12.687], [1.551, 3.405, 7.866], [6.992, 4.134, 10.203], [1.189, 8.236, 9.268], [4.335, 8.574, 16.194], [10.192, 6.072, 11.062], [6.643, 8.513, 17.616], [7.139, 3.821, 8.635], [3.6, 5.691, 11.961], [9.204, 5.132, 5.672], [2.33, 4.76, 11.463], [6.347, 9.361, 6.01], [3.873, 10.435, 6.412], [2.341, 4.788, 9.818], [5.418, 9.401, 16.97], [7.524, 7.031, 5.929], [6.247, 5.697, 12.064], [1.661, 1.664, 10.646], [2.306, 0.413, 6.554], [8.604, 1.981, 11.114], [7.704, 5.474, 6.267], [7.001, 9.549, 9.11], [0.225, 5.644, 6.06], [2.143, 3.384, 6.324], [7.676, 8.526, 6.49], [5.615, 3.677, 8.105], [6.231, 4.824, 5.86], [2.024, 1.841, 5.821], [4.956, 6.618, 9.895], [8.117, 2.188, 13.81], [0.423, 7.21, 5.604], [0.58, 5.734, 7.654], [1.295, 9.807, 5.888], [1.266, 4.502, 5.495], [0.193, 8.676, 6.329], [4.933, 6.45, 11.48], [7.582, 5.073, 11.352], [8.719, 1.464, 9.595], [8.548, 6.184, 10.758], [6.157, 9.056, 12.037], [7.503, 8.442, 12.694], [8.799, 7.814, 13.447], [8.684, 6.541, 22.464], [-0.259, 2.623, 20.068], [6.934, 9.294, 24.237], [5.187, 8.005, 23.858], [3.446, 10.088, 20.6], [1.689, 4.021, 22.274], [4.764, 7.463, 19.2], [3.438, 1.611, 24.296], [8.631, 7.391, 18.676], [6.719, 2.91, 16.441], [1.552, 4.772, 18.472], [8.691, 2.762, 23.862], [-0.064, 0.177, 22.763], [5.192, 4.013, 22.277], [-0.06, 1.611, 24.291], [0.538, 4.566, 15.713], [-0.034, -0.066, 20.646], [3.451, 2.546, 20.614], [8.685, 8.006, 23.856], [8.643, 8.995, 20.149], [3.432, 9.295, 24.232], [6.936, 6.854, 24.284], [3.315, 5.112, 20.534], [-0.198, 2.061, 17.072], [1.926, 7.387, 19.165], [9.026, -0.279, 18.471], [6.936, 5.422, 22.758], [4.946, 3.941, 16.772], [6.921, -0.052, 20.516], [7.007, 5.293, 20.524], [5.332, 9.184, 20.18], [-0.023, 5.163, 20.633], [1.568, 9.095, 20.181], [3.433, 6.856, 24.284], [3.436, 4.051, 24.229], [1.714, 3.611, 20.23], [0.143, 1.055, 18.79], [-0.068, 9.297, 24.228], [3.435, 5.424, 22.758], [6.672, 6.554, 18.762], [7.074, 2.776, 20.042], [6.94, 1.609, 24.298], [3.437, 0.177, 22.77], [-0.062, 4.052, 24.225], [3.352, 6.114, 18.711], [5.19, 9.264, 22.279], [1.687, 6.544, 22.46], [5.191, 2.76, 23.864], [1.689, 1.292, 22.475], [4.896, 2.459, 18.46], [5.186, 6.538, 22.467], [6.929, 7.947, 20.4], [1.684, 9.267, 22.274], [8.689, 4.016, 22.274], [1.689, 2.763, 23.86], [5.189, 1.288, 22.482], [1.443, 3.296, 16.89], [5.132, 4.955, 18.68], [8.687, 1.292, 22.478], [6.938, 0.174, 22.771], [8.991, 4.829, 18.384], [1.869, 2.231, 18.696], [3.269, 2.866, 16.281], [1.685, 8.008, 23.853], [1.596, -0.297, 18.558], [5.153, 3.584, 20.176], [-0.065, 5.426, 22.752], [6.941, 4.05, 24.232], [8.68, 9.267, 22.277], [8.678, 3.991, 20.172], [-0.051, 6.41, 18.876], [-0.063, 6.856, 24.28], [6.18, 0.044, 16.067], [5.771, 1.738, 14.258], [8.917, 8.62, 16.476], [9.902, 7.108, 12.507], [1.414, 8.799, 12.974], [4.771, 6.701, 14.802], [0.173, 7.062, 16.976], [7.018, 1.28, 18.154], [8.483, 4.555, 15.76], [5.707, 10.421, 12.676], [9.713, 8.998, 14.133], [3.46, 1.089, 19.032], [2.392, 7.295, 14.379], [8.242, 6.889, 14.667], [-0.146, 7.916, 20.337], [3.426, 5.669, 16.727], [4.905, -0.292, 18.359], [1.534, 6.269, 15.77], [6.577, 5.818, 16.841]]}, "run_times": ["melt and quench of 2 cells with the learned potential PET-MAD, 64 runs (163 atoms): 2,132 to 4,833 s each on 4 vCPUs (AMD EPYC, Intel Xeon).", "r²SCAN relaxation, 127 runs (163 atoms): 269 to 2,180 s each on 16 vCPUs (AMD EPYC, Intel Xeon).", "HSE06 single point, 4 runs (163 atoms): 701 to 1,604 s each on 16 vCPUs (AMD EPYC, Intel Xeon)."]}